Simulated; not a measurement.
{"formula": "BeSO4", "space_group": "I-4", "property": "Raman spectrum", "method": {"name": "harmonic modes at Γ, from force constants, Born charges and Raman tensors by perturbation theory in r²SCAN, with Placzek's formula for a powder's areas at 532 nm and 300 K, off resonance", "program": "The DFT code, with our own scripts for the modes, their symmetries and their areas", "known_error": "In our tests on 40 insulators, half of 110 measured Raman lines were met within 1.4%, and nine in ten within 7%; the line of largest area was the one that is measured strongest in 8 of 10 crystals (whose spectra we took from memory), and no efficiency was set against a measured one."}, "notes": ["Strongest means of largest area. Widths aren't calculated, and a narrow line may stand taller.", "Only a few kinds of bond are examined in naming a mode's motion, so it may also stretch others.", "Stability away from Γ wasn't calculated.", "The remaining notes are on the crystal's structure and ground state.", "The gap in r²SCAN is typically 20 to 30% too narrow, by our tests."], "values": {"lines_allowed_by_symmetry": 11, "strongest_line_cm-1": 1075, "strongest_line_percent_of_area": 48, "strongest_line_efficiency_1e-9_per_cm_per_sr": 62, "total_efficiency_1e-9_per_cm_per_sr": 130, "lines": [{"frequency_cm-1": 184, "symmetry": "E", "area_percent_of_strongest": 7, "kinetic_energy_and_motion": "O 99%"}, {"frequency_cm-1": 362, "symmetry": "A", "area_percent_of_strongest": 39, "kinetic_energy_and_motion": "O 100%"}, {"frequency_cm-1": 450, "symmetry": "A", "area_percent_of_strongest": 18, "kinetic_energy_and_motion": "O 100%"}, {"frequency_cm-1": 504, "symmetry": "B", "area_percent_of_strongest": 5, "kinetic_energy_and_motion": "O 67%, Be 30%"}, {"frequency_cm-1": 556, "symmetry": "B", "area_percent_of_strongest": 5, "kinetic_energy_and_motion": "O 85%"}, {"frequency_cm-1": 570, "symmetry": "E", "area_percent_of_strongest": 9, "kinetic_energy_and_motion": "O 44%, Be 40%, S 16%"}, {"frequency_cm-1": 742, "symmetry": "B", "area_percent_of_strongest": 1, "kinetic_energy_and_motion": "Be 58%, O 29%"}, {"frequency_cm-1": 774, "symmetry": "E", "area_percent_of_strongest": 1, "kinetic_energy_and_motion": "Be 50%, O 38%"}, {"frequency_cm-1": 1075, "symmetry": "A", "area_percent_of_strongest": 100, "kinetic_energy_and_motion": "O 100%; stretches S–O"}, {"frequency_cm-1": 1123, "symmetry": "B", "area_percent_of_strongest": 7, "kinetic_energy_and_motion": "O 58%, S 42%; stretches S–O"}, {"frequency_cm-1": 1136, "symmetry": "E", "area_percent_of_strongest": 16, "kinetic_energy_and_motion": "O 59%, S 41%; stretches S–O"}], "optical_modes_by_where_symmetry_allows_them": {"Raman": "3A", "Raman and infrared": "4B + 4E"}, "mean_electronic_permittivity": 2.34}, "structure": {"cell": {"a": 4.494, "c": 6.913}, "sites": [["Be", "2a", 0, 0, 0], ["S", "2c", 0, 0.5, 0.25], ["O", "8g", 0.1371, 0.2665, 0.13]], "relaxed_in": "r²SCAN", "starting_structure": "a measured one from the Crystallography Open Database"}, "ground_state": {"method": "r²SCAN", "program": "dft", "energy_above_hull_meV_per_atom": 0, "magnetic_order": "none"}, "notes_on_the_results": {"notes": ["In the vibration at 1075 cm⁻¹, with the largest move of an atom taken as 0.1 Å, the first-order changes of length include +0.10 Å for S–O (1.47 Å long) and −0.08 Å for Be–O (1.62 Å long).", "Polar modes are given at their transverse frequencies, with only the Raman area that is scattered within about 15 cm⁻¹ of those. Their longitudinal and oblique waves scatter at other frequencies, up to 1270 cm⁻¹, and are left out of the lines, the total and the shares."]}, "run_times": {"this_property": ["r²SCAN DFPT Γ-point phonons, permittivity and Born charges with their ground state (6 atoms, 5×5×5 k-mesh, further k-points of its own for the field's response): 17 s on 4 vCPUs (AMD EPYC).", "r²SCAN DFPT Raman tensors and χ⁽²⁾ with their ground state (6 atoms, 4×4×4 k-mesh, further k-points of its own for the field's response): 8 s on 16 vCPUs (AMD EPYC).", "Together these used 3.3 vCPU-minutes."]}}